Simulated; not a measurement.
{"step": "Al(CH3CH(CH2)CH3)3* → Al(CH3CH(CH2)CH3)2* + CH3CH(CH2)CH3*", "covered_by": "(MeCp)*, 4 in the cell, or 2.0 a nm²", "abbreviations": {"CH3CH(CH2)CH3": "isobutyl, C4H9", "MeCp": "methylcyclopentadienyl, C6H7"}, "face": "Al₃Sc(111)", "about": "Part of a network of reactions for the thermal atomic layer deposition of Al3Sc on itself. The slab was cut from the crystal at rev-vdW-DF2's lattice (a = 4.094 Å), and is 7.3 Å thick, with its lowest 50% of atoms held and Al and Sc outermost. In rev-vdW-DF2 it had the lowest surface energy of 9 endings of 5 low-index faces that aren't polar, each in its smallest cell, at chemical potentials midway between those of the film's equilibria with its two neighbouring solids. In rev-vdW-DF2's tests of this slab with Cl, CO and an adatom, a finer k-mesh than the energies' moved an energy of adsorption by up to 0.03 eV (2.3%), a wider cell (where the site was the same) by 0.04 eV (2.8%), and more held layers by 0.11 eV (7.6%), where the percentages are of those energies' mean size.", "method": "Plane-wave PAW DFT in our DFT code. rev-vdW-DF2 made the structures and vibrations, from starts that learned potentials proposed, and r²SCAN+rVV10, optB88-vdW and RPBE are single points on those structures. optB88-vdW is close kin to rev-vdW-DF2, so their agreement shows little. RPBE has no dispersion, so it binds large fragments too weakly, to the slab and to each other. A star marks what is adsorbed. Energies are electronic, with no zero-point energy unless they say so. PET-MAD ran with D3 dispersion. The slab is Al84Sc28, with its lowest 56 atoms held, in a cell of 2.03 nm² by 27.5 Å, with a dipole correction. Its k-mesh is 2×2 shifted for structures and 2×2 shifted for energies, which are extrapolated from a Gaussian smearing of 0.2 eV. Each energy had a search for lower electronic states. rev-vdW-DF2's also tested for a magnet, and the other methods have spin only where it found one. In a bond or a structure the slab's atoms are marked (s) and the layer's (l), and z is from the slab's highest atom under the layer alone. Atoms count as bonded within 1.22 times the sum of their covalent radii plus 0.1 Å, and hollows of different stacking aren't told apart. Wavenumbers are with the slab held still, so by the reduced mass the stretch of a bond to one of its atoms is too low, by up to about half where that atom is much the lighter. The layer is held still too, so the stretch of a heavy atom's bond to one of its light atoms can be several times too low. The layer's copies are spectators, and whatever the equation names is added to them. Every structure has that same count, which stay whole on the slab but are arranged anew, and its energy is taken against the layer alone, as its own search arranged it, which needn't be the lowest way. What is added can squeeze the spectators into the rest of a small cell, which can cost more than on a wide face at this coverage. Only a metal atom that is added, bare or in a complex, may bond to spectators, and not if one of its ligands is their like. Any other bond to one counts as another species, and so as another step. Whether such a layer would form, or last at a process's temperature, isn't tested here. Each reactant and product is at its lowest found, in a cell of its own with the whole layer. But Al(CH3CH(CH2)CH3)3* was sought by landing the free molecule, so a lower form may lie behind a barrier. A path may pass through such a form, and the values still count from the given one.", "the_layer_alone_in_rev-vdW-DF2": {"copies_by_their_bonds": {"C to 1 Sc (×5)": 4}}, "search": "The learned potential PET-MAD began 18 scans and 40 guesses with the bonds half made, tried tops in 96 further arrangements of the spectators, and refined the lowest. DFT tried 3 of its lowest paths, and a lower one may exist. Moves between sites, of the spectators too, are taken to be faster than the step.", "known_errors": ["Against 15 barriers of small molecules on Ru, Rh, Ir and NiAl, derived from measurements (three are those of functionals that match molecular beams, one of them RPBE), the mean absolute error was 0.41 eV (46% of the mean size) in rev-vdW-DF2, 0.50 (55%) in r²SCAN+rVV10, 0.35 (39%) in optB88-vdW and 0.16 (18%) in RPBE. On average rev-vdW-DF2 put the 7 from the gas 0.56 eV (77%) too low, the 5 splittings on the surface 0.29 eV (31%) too low and the 3 recombinations 0.28 eV (22%) too high. In rev-vdW-DF2, 29 differences between them of over 0.2 eV (0.87 on average) were 58% off, and 86% had the right sign. So rev-vdW-DF2 missed our pass mark (0.2 eV and 25%, with differences under 50% off and 85% right in sign). RPBE met it. Trends between faces are barely tested. No measured case had a halogen, a precursor or a large ligand, or was on Mo or a silicide.", "In all 26 whole reactions that were checked against tabulated enthalpies (of metal halides, carbonyls and RuO₄), all four methods put the way from the gaseous precursor to the film too far uphill, by a mean 1.6 to 1.9 eV a molecule (47% to 57% of the mean size). Their spread doesn't show this error, and how it's shared among the steps is unknown.", "That check is of clean faces. Among spectators only two values were checked, water's binding among O on Ru and CO's barrier to burning among O on Rh (with 0.44 of a layer, against the measured 0.5), and the mean absolute error was 0.18 eV (20% of the mean size) in rev-vdW-DF2, 0.33 (37%) in r²SCAN+rVV10, 0.18 (21%) in optB88-vdW and 0.27 (30%) in RPBE. These are too few for a pass.", "A lower arrangement may exist. A fragment that is no step's reactant has seldom had such a start.", "Of 161 random states and tops on covered faces, a search twice as long from another seed found one lower by over 0.1 eV for 29 (18%), by 1.12 eV at most, and only a higher one for 25. It found one for 1 of the 2 that had none.", "In 14 random cases with no spin in the narrower cells, VASP's r²SCAN+rVV10 gave the saddles' heights over their two ends within 0.008 eV of this program's on average (1.0% of their mean size), and 0.04 eV at worst."], "outcome": "The top is a saddle that was converged on DFT's forces, with a negative curvature along its mode. DFT relaxations from its two sides gave the structures before and after it. Those could stop at 0.05 eV/Å, so either may be a shelf and no true minimum.", "top_above_the_reactants_eV": {"covered": {"rev-vdW-DF2": 0.4, "r²SCAN+rVV10": 0.37, "optB88-vdW": 0.38, "RPBE": 0.39, "range": "0.03 eV, 8% of their mean size (0.03 eV without RPBE)"}, "clean": {"rev-vdW-DF2": 0.26, "r²SCAN+rVV10": 0.24, "optB88-vdW": 0.3, "RPBE": 0.31}}, "top_above_the_free_molecule_eV": {"covered": {"rev-vdW-DF2": -0.94, "r²SCAN+rVV10": -1.03, "optB88-vdW": -1.27, "RPBE": 2.03, "range": "3.30 eV, 250% of their mean size (0.33 eV without RPBE)", "signs": "differ, but only by RPBE's"}, "clean": {"rev-vdW-DF2": -1.31, "r²SCAN+rVV10": -1.35, "optB88-vdW": -1.39, "RPBE": 0.68}}, "rise_of_the_top_from_the_clean_face_eV": {"rev-vdW-DF2": 0.37, "r²SCAN+rVV10": 0.32, "optB88-vdW": 0.12, "RPBE": 1.35, "range": "1.23 eV, 228% of their mean size (0.25 eV without RPBE)", "signs": "agree"}, "rates": {"about": "By transition-state theory, at kT/h over the highest in free energy of the top and the two sides, with no tunnelling, diffusion or count of equivalent paths. Where two fragments meet, a constant is per site, and is to be multiplied by both coverages. The adsorbate's atoms vibrate harmonically on a rigid slab, with imaginary modes and those under 50 cm⁻¹ raised to that, which understates the entropy of what is loosely bound. They leave out the layer's own vibrations and the entropy of its arrangements. The products apart have no energy here, so no rise to them is counted.", "°C": [200, 300, 400], "forward": {"rev-vdW-DF2_zero_point_change_to_the_top_eV": 0.0, "rev-vdW-DF2_prefactor_over_the_top_at_300_°C_per_s": "7.5e+11", "log10_rate_constant_per_s": {"rev-vdW-DF2": [7.6, 8.4, 8.9], "r²SCAN+rVV10": [7.9, 8.6, 9.1], "optB88-vdW": [7.8, 8.5, 9.0], "RPBE": [7.7, 8.4, 8.9], "range": [0.3, 0.2, 0.2], "range_without_RPBE": [0.3, 0.2, 0.2]}}, "from_the_gas": {"about": "Of an ideal gas that is trapped at every collision, and then either leaves or takes this step, on 15 sites a nm². It assumes a free way to where the path begins, which may be a ready hole in the layer, so the real chance may be orders of magnitude lower.", "collisions_per_site_and_s_at_10_Pa": [5700.0, 5200.0, 4800.0], "log10_chance_per_collision_if_the_way_in_is_free": {"rev-vdW-DF2": [0.0, -0.4, -1.4], "r²SCAN+rVV10": [0.0, -0.1, -0.8], "optB88-vdW": [0.0, 0.0, 0.0], "RPBE": [-30.3, -26.4, -23.6], "range": [30.3, 26.4, 23.6], "range_without_RPBE": [0.0, 0.4, 1.4]}}}, "in_rev-vdW-DF2": {"apart": {"Al(CH3CH(CH2)CH3)3*": "Al to 1 Al"}, "along_the_path": {"before": {"eV_against_the_top_on_the_structures_mesh": -0.25, "parting_Al1–C15_Å": 2.02, "bonded": "Al to 1 Al and 1 Sc; C to 1 Sc"}, "top": {"eV_against_the_top_on_the_structures_mesh": 0.0, "parting_Al1–C15_Å": 2.74, "bonded": "Al to 2 Al and 1 Sc; C to 1 Al; H to 1 Sc"}, "after": {"eV_against_the_top_on_the_structures_mesh": -0.08, "parting_Al1–C15_Å": 3.53, "bonded": "Al to 2 Al and 1 Sc; C to 1 Al; H to 1 Sc"}}, "at_the_top": {"bonds_to_the_slab_Å": {"Al1–Al(s)": [2.69, 3.09], "Al1–Sc(s)": [3.0], "C15–Al(s)": [2.1], "H26–Sc(s)": [2.23]}, "own_bonds_Å": {"Al1–C2": 2.04, "C2–C5": 1.55, "C5–C7": 1.53, "C5–C11": 1.53, "C15–C18": 1.53, "C18–C20": 1.54, "C18–C24": 1.52, "Al1–C28": 2.01, "C28–C31": 1.54, "C31–C33": 1.52, "C31–C37": 1.53}, "bader_charge_e": -0.93, "bader_charges_e": {"Al1": 1.42, "C2": -0.71, "C5": 0.09, "C7": 0.02, "C11": 0.02, "C15": -0.64, "C18": 0.09, "C20": 0.02, "C24": -0.01, "C28": -0.66, "C31": 0.08, "C33": -0.03, "C37": 0.02}, "work_function_eV": {"the_layer_alone": 3.78, "with_it": 3.67}, "wavenumbers_cm-1": "60i 45 70 73 89 91 91 98 104 107 125 129 137 156 167 183 201 214 224 236 263 265 267 299 317 322 336 381 386 414 418 425 461 512 516 562 607 609 642 778 812 815 883 887 896 919 930 938 939 944 949 979 1004 1011 1019 1045 1053 1127 1140 1143 1148 1152 1168 1178 1192 1197 1277 1294 1294 1303 1304 1317 1317 1324 1347 1356 1357 1365 1383 1389 1393 1416 1419 1432 1438 1439 1441 1441 1442 1452 1457 1470 1479 2783 2793 2795 2844 2846 2878 2884 2899 2903 2907 2912 2917 2922 2939 2941 2946 2951 2968 2976 2979 2996 3002 3002 3015 3020 3022 3036", "to_the_nearest_spectators_Å": ["H8–H(l) 2.12", "H17–H(l) 2.14", "H36–H(l) 2.22"], "structure_Å": "Al1 0.00 0.00 1.91; C2 0.63 1.87 2.43; H3 1.50 2.15 1.80; H4 -0.17 2.57 2.14; C5 1.03 2.20 3.90; H6 1.24 3.29 3.92; C7 2.31 1.50 4.36; H8 3.16 1.75 3.72; H9 2.19 0.40 4.35; H10 2.56 1.79 5.39; C11 -0.10 1.95 4.90; H12 0.19 2.32 5.90; H13 -0.31 0.87 5.00; H14 -1.03 2.46 4.62; C15 -2.59 0.85 2.16; H16 -1.68 1.02 2.78; H17 -3.04 1.86 2.19; C18 -3.49 -0.12 2.94; H19 -3.08 -1.14 2.84; C20 -3.53 0.24 4.43; H21 -3.96 1.24 4.58; H22 -2.52 0.25 4.87; H23 -4.14 -0.48 5.00; C24 -4.92 -0.14 2.39; H25 -5.61 -0.57 3.13; H26 -4.99 -0.83 1.52; H27 -5.28 0.86 2.13; C28 -0.05 -1.41 3.35; H29 -1.05 -1.39 3.82; H30 0.63 -1.01 4.12; C31 0.35 -2.87 3.06; H32 1.18 -2.88 2.33; C33 -0.80 -3.65 2.42; H34 -0.46 -4.63 2.03; H35 -1.26 -3.05 1.61; H36 -1.60 -3.85 3.15; C37 0.82 -3.59 4.33; H38 1.10 -4.64 4.12; H39 0.01 -3.60 5.09; H40 1.69 -3.09 4.77; Sc(s) 0.43 1.69 -0.52; Al(s) -0.16 -1.12 -0.52; Al(s) -2.36 0.74 0.07; Sc(s) -5.10 -0.19 -0.62; H(l) 4.02 1.71 1.78; H(l) -2.27 3.55 3.25; H(l) -3.59 -3.96 2.16"}}, "notes": ["Al(CH3CH(CH2)CH3)3* is bound differently on the clean face (Al to 1 Al and 1 Sc; C to 1 Sc; H to 1 Sc), so the two faces' values are of unlike states.", "In RPBE the reactant lies above the free molecule at this structure, so barriers and rates from that state mean little there."], "doubts": ["The barrier to getting through the layer from the gas has no estimate here, and may be what limits this step."], "notes_on_the_results": {"doubts": ["The top, with the layer, moves an atom of the slab by about 1.19 Å, so it doesn't simply lie on the face as that was cut."]}, "run_times": ["a search for a fragment's layers with the learned potential PET-MAD (229 atoms): 9,139 s on 16 vCPUs (AMD EPYC).", "anneals by molecular dynamics, and relaxations with a learned potential, and not DFT (164 atoms): 35 s on one shared H100.", "relaxations with a learned potential, and not DFT (164 atoms): 1 s on one shared H100.", "rev-vdW-DF2 relaxation of a slab in our DFT code, 5 runs (164 atoms): 217 to 428 s each on 16 vCPUs (AMD EPYC).", "rev-vdW-DF2 single point on a slab in our DFT code, with a search for lower electronic states, 3 runs (164 to 204 atoms): 48 to 290 s each on 16 vCPUs (AMD EPYC, Intel Xeon).", "a search for a fragment's poses with the learned potential PET-MAD (152 atoms): 2,147 s on 16 vCPUs (Intel Xeon).", "a search for a step's saddles with the learned potential PET-MAD, 2 runs (152 to 204 atoms): 3,283 to 3,643 s each on 16 vCPUs (Intel Xeon).", "a search for a fragment's poses among spectators with the learned potential PET-MAD (204 atoms): 5,906 s on 16 vCPUs (AMD EPYC).", "rev-vdW-DF2 search for a saddle and its ends in our DFT code, with the learned potential PET-MAD choosing the steps (204 atoms): 2,499 s on 16 vCPUs (Intel Xeon).", "r²SCAN+rVV10 single point on a slab in our DFT code, with a search for lower electronic states, 2 runs (164 to 204 atoms): 227 to 317 s each on 16 vCPUs (AMD EPYC, Intel Xeon).", "optB88-vdW single point on a slab in our DFT code, with a search for lower electronic states, 2 runs (164 to 204 atoms): 53 to 84 s each on 16 vCPUs (AMD EPYC).", "RPBE single point on a slab in our DFT code, with a search for lower electronic states, 2 runs (164 to 204 atoms): 40 to 52 s each on 16 vCPUs (AMD EPYC).", "rev-vdW-DF2 force constants of an adsorbate by finite differences in our DFT code, 7 runs (204 atoms): 846 to 3,067 s each on 16 vCPUs (AMD EPYC, Intel Xeon)."]}